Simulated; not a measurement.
{"formula": "LiGaSe2", "space_group": "Pna2_1", "property": "elastic stiffness", "method": {"name": "r²SCAN, from the stresses under strains of about 1% with the atoms relaxed, at 0 K", "program": "dft", "known_error": "In our tests of r²SCAN on semiconductors and insulators without moments, the bulk modulus was typically 6% from the measured one (167 crystals), and the shear modulus 4%, mostly too high (57)."}, "notes": ["The constants are the independent ones, in Voigt's notation, with x along a and y in the plane of a and b.", "The first three moduli are a polycrystal's, as Hill's means of Reuss's and Voigt's bounds, and they give the sound speeds and the Debye temperature. The hydrostatic bulk modulus is a single crystal's, in the limit of zero pressure. The minimum conductivity is Cahill's estimate of what vibrations alone would carry in the same solid fully disordered, at high temperature, and isn't the crystal's.", "An elastically stable crystal can still have unstable vibrations.", "The remaining notes are on the crystal's structure and ground state.", "The gap in r²SCAN is typically 20 to 30% too narrow, by our tests."], "values": {"bulk_modulus_GPa": 38.7, "shear_modulus_GPa": 19.4, "young_modulus_GPa": 49.9, "poisson_ratio": 0.29, "elastically_stable": true, "elastic_constants_GPa": {"C11": 68.3, "C12": 30.7, "C13": 20.7, "C22": 56.8, "C23": 22.9, "C33": 75.5, "C44": 19.9, "C55": 15.4, "C66": 21.9}, "density_g_per_cm3": 4.15, "hydrostatic_bulk_modulus_GPa": 38.6, "bulk_modulus_bounds_GPa": [38.6, 38.8], "shear_modulus_bounds_GPa": [19.0, 19.9], "universal_anisotropy_index": 0.24, "bulk_over_shear_modulus": 1.99, "young_moduli_along_x_y_z_GPa": [50.7, 40.3, 64.9], "linear_compressibilities_along_x_y_z_per_TPa": [7.59, 10.3, 8.05], "longitudinal_sound_speed_km_per_s": 3.94, "transverse_sound_speed_km_per_s": 2.16, "mean_sound_speed_km_per_s": 2.41, "debye_temperature_K": 251, "minimum_lattice_thermal_conductivity_W_per_m_K": 0.56}, "measured": ["Measured: density 4.24 g/cm³ (single crystal, calculated from X-ray cell)."], "structure": {"cell": {"a": 6.878, "b": 8.278, "c": 6.591}, "sites": [["Li", "4a", 0.0875, 0.1218, 0], ["Ga", "4a", 0.0729, 0.626, 0.0032], ["Se", "4a", 0.0662, 0.6184, 0.3704], ["Se", "4a", 0.0937, 0.1346, 0.3871]], "relaxed_in": "r²SCAN", "starting_structure": "a measured one from the Crystallography Open Database"}, "ground_state": {"method": "r²SCAN", "program": "dft", "energy_above_hull_meV_per_atom": 0, "magnetic_order": "none"}, "run_times": {"this_property": ["r²SCAN relaxation in a fixed cell for the elastic constants, 7 runs (16 atoms, 54 k-points): from 32 s (3 steps) to 4.7 min (4 steps) on 4 vCPUs, summing to 14 min."]}}